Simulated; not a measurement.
{"formula": "SrWN3", "space_group": "P1", "property": "effective masses", "method": {"name": "r²SCAN without spin–orbit coupling or phonons, as the bare bands' conductivity masses, averaged over each edge's carriers at 300 K", "program": "Our DFT code and BoltzTraP2 26.3.1", "known_error": "In our tests against HSE06 with spin–orbit coupling, r²SCAN's mean masses were 8% off for the electrons of 12 semiconductors and 13% off for the holes of nine, which were mostly too light."}, "notes": ["A carrier's mass is the harmonic mean over directions.", "The distance to the next band is the least at one k-point, among the states within 0.1 eV of the edge.", "Spin–orbit coupling on its heavy atoms can change the masses markedly.", "Coordinates of k are in the reciprocal axes of the conventional cell.", "The remaining notes are on the crystal's structure and ground state.", "The gap in r²SCAN is typically 20 to 30% too narrow, by our tests."], "structure": {"cell": {"a": 3.666, "b": 6.343, "c": 6.63, "alpha": 110.07, "beta": 96.37, "gamma": 91.06}, "sites": [["Sr", "1a", 0, 0, 0], ["Sr", "1a", 0.063, 0.531, 0.4702], ["W", "1a", 0.4754, 0.5088, 0.9824], ["W", "1a", 0.5509, 0.0313, 0.477], ["N", "1a", 0.068, 0.101, 0.4238], ["N", "1a", 0.5142, 0.3341, 0.1436], ["N", "1a", 0.5217, 0.8064, 0.1672], ["N", "1a", 0.5648, 0.8615, 0.6422], ["N", "1a", 0.6461, 0.3712, 0.6832], ["N", "1a", 0.9494, 0.4867, 0.8472]], "relaxed_in": "r²SCAN", "starting_structure": "a calculated one from the Materials Project"}, "values": {"electron_mass_mₑ": 1.4, "electron_masses_by_direction_mₑ": {"along a": 0.57, "at 9° from [011]": 2.5, "at 9° from [01−1]": 42}, "electron_density_of_states_mass_mₑ": 4.5, "effective_density_of_conduction_states_at_300_K_per_cm3": 2.4e+20, "conduction_bottom_at": "near k = (0.01, −0.39, 0.23)", "distance_to_the_next_conduction_band_eV": 1.27, "hole_mass_mₑ": 1.8, "hole_masses_by_direction_mₑ": {"at 29° from the normal to the bc plane": 1.1, "at 5° from [1−1−1]": 1.3, "at 3° from [01−1]": 33}, "hole_density_of_states_mass_mₑ": 5.1, "effective_density_of_valence_states_at_300_K_per_cm3": 2.9e+20, "valence_top_at": "near k = (0.31, 0.07, 0.27)", "distance_to_the_next_valence_band_eV": 0.52}, "ground_state": {"method": "r²SCAN", "program": "our DFT code", "energy_above_hull_meV_per_atom": 51, "magnetic_order": "none"}, "notes_on_the_results": {"notes": ["The remaining notes are on the crystal's structure and ground state.", "An estimate puts this formula's other structure higher. It rests on a stored DFT result in VASP's r²SCAN+rVV10, shifted by a fit to the scale of our DFT code's r²SCAN. Only the shift depends on a structure that a learned potential relaxed."]}, "run_times": {"this_property": ["Our DFT code, r²SCAN single point with band energies, 5 runs (10 atoms, 60 k-points): from 9 s (bands at 299 k-points) to 12 s (bands at 320 k-points) on 16 vCPUs (AMD EPYC), summing to 55 s.", "Our DFT code, r²SCAN single point with band energies (10 atoms, 60 k-points, bands at 2 k-points): 8 s on 4 vCPUs (AMD EPYC).", "BoltzTraP2, band interpolation and Boltzmann transport (10 atoms, 2 bands, 729 irreducible k-points): 16 s on 4 vCPUs (AMD EPYC).", "Together these used 16 vCPU-minutes."]}}